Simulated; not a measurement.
{"formula": "C13H11F6N4P", "space_group": "P2_1/m", "property": "electric field gradients and quadrupole couplings", "method": {"name": "r²SCAN+rVV10", "program": "dft", "known_error": "In our tests on 74 crystals, 83 quadrupole couplings of various elements lay typically 10% from the measured ones, and within 25% four times in five, though small ones can be far off."}, "notes": ["The gradients are for atoms at rest. Vzz is the tensor's principal value of largest size. A coupling is the size of eQVzz/h, for the isotope's tabulated quadrupole moment Q (Stone, IAEA, INDC(NDS)-0833, 2021). A site's number counts its element's sites in the structure's order.", "Our tests had no ²H, and no ¹⁴N in a molecule. Where water or a CH₃, NH₃ or NH₄ group turns, a measured coupling is an average, and can be far smaller.", "The remaining notes are on the crystal's structure and ground state.", "In a crystal of molecules, the gap in r²SCAN+rVV10 was typically 35 to 45% narrower than by G₀W₀ in our tests."], "values": {"sites": {"C1": {"Vzz_1e21_V_per_m2": -1.8, "asymmetry": 0.54}, "C2": {"Vzz_1e21_V_per_m2": -2.6, "asymmetry": 0.47}, "C3": {"Vzz_1e21_V_per_m2": 3.17, "asymmetry": 0.74}, "C4": {"Vzz_1e21_V_per_m2": 3.19, "asymmetry": 0.03}, "C5": {"Vzz_1e21_V_per_m2": -2.91, "asymmetry": 0.45}, "C6": {"Vzz_1e21_V_per_m2": 2.59, "asymmetry": 0.32}, "C7": {"Vzz_1e21_V_per_m2": 3.92, "asymmetry": 0.07}, "H1": {"Vzz_1e21_V_per_m2": 2.8, "asymmetry": 0.12, "isotope": "2H", "quadrupole_coupling_size_MHz": 0.194, "highest_NQR_line_MHz": 0.151}, "H2": {"Vzz_1e21_V_per_m2": 2.81, "asymmetry": 0.04, "isotope": "2H", "quadrupole_coupling_size_MHz": 0.194, "highest_NQR_line_MHz": 0.147}, "H3": {"Vzz_1e21_V_per_m2": 2.78, "asymmetry": 0.08, "isotope": "2H", "quadrupole_coupling_size_MHz": 0.192, "highest_NQR_line_MHz": 0.148}, "H4": {"Vzz_1e21_V_per_m2": 2.95, "asymmetry": 0.07, "isotope": "2H", "quadrupole_coupling_size_MHz": 0.204, "highest_NQR_line_MHz": 0.156}, "H5": {"Vzz_1e21_V_per_m2": 2.92, "asymmetry": 0.08, "isotope": "2H", "quadrupole_coupling_size_MHz": 0.202, "highest_NQR_line_MHz": 0.155}, "H6": {"Vzz_1e21_V_per_m2": 2.9, "asymmetry": 0.03, "isotope": "2H", "quadrupole_coupling_size_MHz": 0.201, "highest_NQR_line_MHz": 0.152}, "P": {"Vzz_1e21_V_per_m2": -0.31, "asymmetry": 0.06}, "N1": {"Vzz_1e21_V_per_m2": -3.98, "asymmetry": 0.1, "Vzz_axis": "at 89° to its shortest bond (to C)", "isotope": "14N", "quadrupole_coupling_size_MHz": 1.97, "highest_NQR_line_MHz": 1.52}, "N2": {"Vzz_1e21_V_per_m2": -9.4, "asymmetry": 0.2, "Vzz_axis": "at 60° to its shortest bond (to C)", "isotope": "14N", "quadrupole_coupling_size_MHz": 4.65, "highest_NQR_line_MHz": 3.71}, "F1": {"Vzz_1e21_V_per_m2": 18.9, "asymmetry": 0.0}, "F2": {"Vzz_1e21_V_per_m2": 18.9, "asymmetry": 0.01}, "F3": {"Vzz_1e21_V_per_m2": 18.8, "asymmetry": 0.01}, "F4": {"Vzz_1e21_V_per_m2": 18.8, "asymmetry": 0.04}}}, "structure": {"cell": {"a": 6.145, "b": 16.186, "c": 6.897, "beta": 103.63}, "sites": [["C", "2e", 0.078, 0.25, 0.2594], ["C", "4f", 0.0303, 0.099, 0.2824], ["C", "4f", 0.0953, 0.0327, 0.7523], ["C", "4f", 0.1084, 0.5613, 0.2205], ["C", "4f", 0.1928, 0.7082, 0.601], ["C", "4f", 0.2428, 0.0778, 0.2633], ["C", "4f", 0.2804, 0.5049, 0.2294], ["H", "2e", 0.2084, 0.25, 0.1787], ["H", "4f", 0.1305, 0.6263, 0.1932], ["H", "4f", 0.2317, 0.0755, 0.7555], ["H", "4f", 0.2912, 0.6642, 0.5425], ["H", "4f", 0.3736, 0.1231, 0.2727], ["H", "4f", 0.4425, 0.5243, 0.2103], ["P", "2e", 0.4545, 0.25, 0.8167], ["N", "4f", 0.0232, 0.6833, 0.6882], ["N", "4f", 0.1364, 0.5467, 0.7227], ["F", "2e", 0.1847, 0.25, 0.7737], ["F", "2e", 0.7248, 0.25, 0.8599], ["F", "4f", 0.4435, 0.1794, 0.6475], ["F", "4f", 0.4658, 0.1791, 0.9839]], "relaxed_in": "r²SCAN+rVV10", "starting_structure": "a measured one from the Crystallography Open Database"}, "ground_state": {"method": "r²SCAN+rVV10", "program": "dft", "energy_above_hull_meV_per_atom": 213, "magnetic_order": "none"}, "notes_on_the_results": {"notes": ["By Löwdin's projections, N1's p orbital along the axis of Vzz holds 1.42 electrons, and the two across it 1.20 each on average; N2's p orbital along the axis of Vzz holds 1.61 electrons, and the two across it 1.15 each on average. These counts move charge from anions to cations, so they compare only between sites with like neighbours, and to about 0.03 electron. In our tests such counts followed large changes of a gradient, but not always those of about 10%.", "The remaining notes are on the crystal's structure and ground state.", "Its volume ends 6% smaller than in the measured structure from which it began. The calculation leaves out thermal and zero-point expansion."]}, "run_times": {"this_property": ["r²SCAN+rVV10 single point with electric field gradients (70 atoms, 60 k-points): 18 s on 16 vCPUs (AMD EPYC).", "r²SCAN+rVV10 single point (70 atoms, 60 k-points): 35 s on 16 vCPUs (AMD EPYC).", "Together these used 14 vCPU-minutes."]}}